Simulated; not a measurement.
{"formula": "CaPdF6", "space_group": "R-3", "property": "point defect", "of": {"defect": "Pd vacancy"}, "method": {"name": "r²SCAN supercell at one k-point, searched from several starting structures in PBEsol, corrected for its size, and set against HSE06's band edges", "program": "VASP 6.6.1, with our DFT code for the band edges and the permittivity, and pydefect 0.10.1 for the correction", "known_error": "This sort of defect wasn't checked systematically, but donors' levels deeper than 0.1 eV were 0.4 eV from measured ones on average, and anion vacancies' 0.6 eV; formation energies were 0.5 eV off for Schottky and Frenkel pairs, nearly all in halides, and a like calculation of neutral oxygen vacancies was 0.8 eV off."}, "notes": ["Charges from +2 to −4 were calculated, in a supercell of 64 atoms whose images lie 10.4 Å apart. There, at one mean-value k-point, away from Γ, VASP relaxed 15 defect structures with PBEsol, and then, with r²SCAN, the best at each charge that the defect held. A relaxation stops, often at its first step in the second functional, once it is predicted to gain under 4 meV more in the first or 8 meV in the second, and that gain is counted. One that runs out of steps may have up to 50 meV left. The size correction (after Kumagai and Oba) uses a static permittivity of 4.9 to 5.6 by axis.", "Only the nearest neighbours are listed, so longer bonds may be left out.", "The remaining notes are on the crystal's structure and ground state.", "In our tests on compounds of Rh, Ir, Pd, Pt or Au with oxygen or a halogen, the gap in r²SCAN was typically 30 to 50% narrower than HSE06's, which may itself be too wide."], "caution": "Some of these results are doubtful; see the notes after them.", "structure": {"cell": {"a": 5.184, "c": 14.659}, "sites": [["Ca", "3a", 0, 0, 0], ["Pd", "3b", 0, 0, 0.5], ["F", "18f", 0.0373, 0.3653, 0.2432]], "relaxed_in": "r²SCAN", "starting_structure": "a measured one from the Crystallography Open Database"}, "values": {"stable_charges": null, "transition_levels": null, "formation_energy_with_fermi_level_at_valence_band_top_eV": null, "formation_energy_with_fermi_level_in_mid_gap_eV": null}, "ground_state": {"method": "r²SCAN", "program": "our DFT code", "energy_above_hull_meV_per_atom": 0, "magnetic_order": "none"}, "notes_on_the_results": {"notes": ["The band edges are HSE06's, by our DFT code, 4.5 eV apart. Aligned by the mean electrostatic potential, HSE06's valence-band top lies 1.29 eV below r²SCAN's, and its conduction-band bottom 0.59 eV above r²SCAN's, whose gap is 2.63 eV with the supercell's settings. Unless it is said below, a deep level stays put while those edges move, so its depth changes by that edge's shift.", "The defect's levels aren't settled, since at a charge of −2 and −4 a run didn't finish or didn't settle.", "The study goes on without counting those runs of the defect, so none of the numbers below is settled. That leaves no calculated state at a charge of −4, though one there may be stable. It may lie far lower, so any formation energy below may be far too high, and any charge beyond those that were calculated is a guess. As the Fermi level rises through the gap, the defect's charge goes from 0 to −1, then −2. (0/−1) isn't settled: at a charge of 0, a further hole may well be held like the one before it, but this method can't show by how much. (−1/−2) isn't settled: at a charge of −1, not every starting structure settled in the search for a distortion that traps its hole. It isn't known whether the defect can turn positive.", "At a charge of −2, one F atom nearby moves 1.5 Å, and then has 1 F at 1.90 Å and 2 Ca at 2.28 to 2.31 Å, while 4 other F atoms move 0.8 to 1.3 Å, and two F have formed a bond of 1.57 Å.", "Formation energy, not settled: 6.58 eV with the Fermi level in mid-gap (10.60 eV or less at the valence-band top and 2.07 eV at the conduction-band bottom), under the conditions of growth that favour the defect most, with a chemical potential, counted from the element at 0 K, of −3.12 eV for Pd, in equilibrium with F₂ gas at 1000 K and 1 bar and solid CaF₂ from the Materials Project. Under the conditions that favour it least, it costs 1.85 eV more.", "At a charge of 0, −2 and −4 at least one starting structure didn't settle, or rearranged the whole cell, and is left out. At a charge of −2 or above, the vacancy's holes can bond the anions around it in many ways. So further starting structures brought those anions together, or moved one towards the empty site. The most promising new structures, if any, were also relaxed in r²SCAN, and count where it finds them clearly lower. A still lower one isn't ruled out.", "These further numbers aren't settled. At a charge of −1 the search for a trapped hole found one that is bound by 2.76 eV, but its level reached the gap's other edge, where this method can't follow it. The distortion that traps the hole costs 1.11 eV, so that its light would peak at 0.64 eV. With a calculated band mass of 3.8 free-electron masses, a hydrogen-like model would bind the hole at a charge of −1 by roughly 7.8 eV, though it doesn't hold for so tight an orbit."]}, "run_times": {"this_property": ["Our DFT code, r²SCAN single point (8 atoms, 98 k-points): 6 s on 4 vCPUs (AMD EPYC).", "Our DFT code, HSE06 single point with band energies (8 atoms, 98 k-points, bands at 2 k-points): 23 s on 16 vCPUs (AMD EPYC).", "Our DFT code, r²SCAN single point with band energies (8 atoms, 196 k-points, bands at 4 k-points): 8 s on 4 vCPUs (AMD EPYC).", "Our DFT code, r²SCAN DFPT Γ-point phonons, permittivity and Born charges with their ground state (8 atoms, 162 k-points, further k-points of its own for the field's response): 17 s on 16 vCPUs (AMD EPYC).", "pydefect, finite-size charge corrections, 12 runs: 2 to 3 s each on 4 vCPUs, summing to 27 s.", "Its runs, timed or not, include those on the perfect crystal, and any on an element, but not those behind its hull of competing phases."]}}